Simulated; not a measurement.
{"formula": "Rb2O", "space_group": "Fm-3m", "property": "relaxed structure and ground state", "method": {"name": "r²SCAN+D3", "program": "dft", "in_general": "The crystal is relaxed with density functional theory in a plane-wave PAW code, using r²SCAN+D3, with spin. That is r²SCAN, a meta-GGA functional, with the D3(BJ) correction for dispersion forces. DFT starts from a learned potential's guess (PET-MAD or PET-OMat) where that lies near the starting structure, and from the starting structure too where the guess goes far. A few collinear magnetic orders are tried wherever a moment survives, and the relaxation keeps the starting symmetry unless such an order lowers it. All this is at 0 K, for perfectly ordered crystals, without zero-point energy, spin–orbit coupling or a Hubbard U. D3 adds an attraction between pairs of atoms, whose strength goes by their elements and their numbers of neighbours. It is used with Becke–Johnson damping and without its three-body term. D4 has one, but its pair terms differ too, since they depend on charges and have other fitted numbers. In the binding between layers, chains or molecules, that difference outweighed the triples in about half of 38 crystals that we compared. For some elements the pairs' strength can change abruptly with the number of neighbours, which put steps of up to 75 meV per atom in the energies of their measured crystals as we scaled the cells. Such steps turned up with Cr, Mn, Fe, Co, Ni, Ge, Mo, Tc, Ru, Pd, In, Sn, W, Re, Tl and Pb, though seldom with some of them."}, "values": {"volume_Å3_per_atom": 25.05, "density_g_per_cm3": 4.13, "formation_energy_eV_per_atom": -1.126, "band_gap_eV": 1.9, "least_direct_gap_eV": 2.59, "magnetic_order": "none"}, "structure": {"cell": {"a": 6.698}, "sites": [["Rb", "8c", 0.25, 0.25, 0.25], ["O", "4a", 0, 0, 0]], "relaxed_in": "r²SCAN+D3", "starting_structure": "a measured one from the Crystallography Open Database", "before_relaxation": {"space_group": "Fm-3m", "cell": {"a": 6.74}, "sites": [["Rb", "8c", 0.25, 0.25, 0.25], ["O", "4a", 0, 0, 0]]}}, "measured": ["Measured at an unlisted temperature: a = 6.740 Å (Wyckoff, Crystal Structures, volume 1, 1963; COD 9009067). The relaxed volume is 1.9% smaller."], "notes_on_the_results": {"notes": ["Relaxed Rb₂O: space group Fm-3m, 3 atoms in the primitive cell, 25.05 Å³ per atom, 4.13 g/cm³", "Neighbours: Rb has 4 O at 2.90 Å [RbO₄ tetrahedron]. O has 8 Rb at 2.90 Å [ORb₈ cube]. The shortest Rb–Rb distance is 3.35 Å.", "Formation energy: −1.126 eV per atom, from bcc Rb (space group Im-3m) and O₂ molecules.", "Magnetism: no moments survive from a start with parallel spins.", "Band gap (r²SCAN+D3): 1.90 eV, indirect, from X to Γ. The least direct gap is 2.59 eV, at Γ."]}, "run_times": {"this_calculation": ["r²SCAN+D3 single point, 2 runs (3 atoms): 3 s (5×5×5 k-mesh, spin-polarised) and 3 s (8×8×8 k-mesh) on 4 vCPUs (AMD EPYC).", "r²SCAN+D3 relaxation (3 atoms, 5×5×5 k-mesh, 6 steps): 4 s on 4 vCPUs (AMD EPYC).", "r²SCAN+D3 single point with band energies, 2 runs (3 atoms, 5×5×5 k-mesh): 3 s (bands at 47 k-points) and 3 s (bands at 11 k-points) on 4 vCPUs (AMD EPYC).", "s-dftd3, D3 dispersion energies at several volumes (3 atoms): 1 s on 4 vCPUs (Intel Xeon).", "Together these used 68 vCPU-seconds."]}}